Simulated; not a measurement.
{"material": "AlN with Zn on 8.33% of the cation sites and Hf on 8.33% of the cation sites, as a (0001) film at 0% biaxial strain", "series": ["AlN with 4 X on cation sites and 4 Hf on cation sites, in a cell of 48 formula units, as a film at 0% strain: the element X changes", "AlN with 4 Zn on cation sites and 4 X on cation sites, in a cell of 48 formula units, as a film at 0% strain: the element X changes", "AlN with n Zn on cation sites and n Hf on cation sites, in a cell of 48 formula units, as a film at 0% strain: the number n changes", "AlN with 4 Zn on cation sites and 4 Hf on cation sites, in a cell of 48 formula units, as a film: the strain changes"], "method": "Plane-wave PAW DFT in our DFT code, with static nuclei, in a neutral periodic cell of 48 formula units, Al40Zn4Hf4N48. Structures were searched with the learned potential PET-MAD, which also proposed the steps, and relaxed on r²SCAN+rVV10's forces at the k-point (¼, ¼, ¼). Values in r²SCAN, PBEsol and LDA are each relaxed again in that functional, on its own lattice, and HSE06's are single points on the r²SCAN+rVV10 structures. Energies, gaps and charges are taken on four k-points that include Γ, after a search for lower electronic states, which also tries spin in the main method, and in the others if the gap is narrow. A gap is between the last filled and the first empty level there, a defect's included. The smooth cutoff is centred at 570 eV, or 510 eV in HSE06. The film is a bulk cell with no surfaces, whose plane is held at this strain from the same composition's stress-free wurtzite phase (positive is tensile). Its height is free. The cations are in one fixed quasi-random arrangement. Coordinations are Hoppe's effective ones, with their weighted bond lengths. The dopants' and vacancies' sites aren't searched again in the reversed state, so it can differ in energy. Uniform reversal is a climbing elastic band on which the columns of atoms along c are held in step. The atoms are otherwise free. A barrier is its top over the starting state. That top wasn't tested for a second unstable direction, so a lower way may lie beside it. The polarisation is half the charge that a reversal moves along c, by Berry phases. Those phases, and the images' and the reversed state's energies, are at (¼, ¼, ¼). The steepest slope is the field along c at which the band's own path would run downhill throughout. Nothing is relaxed in a field, so it only estimates the intrinsic coercive field. Real films switch by nuclei and moving walls, at lower fields. The free path holds no atoms, and its barrier depends on the cell's size. It was searched with PET-MAD, on which its way between the saddles rests. The other methods have only the saddle that is highest in the main one.", "known_errors": ["The checks against measurements give mean differences, for r²SCAN+rVV10 unless another method is named. Our marks were set beforehand. A value's is in brackets, and changes between compositions or stresses have to be within 50% of their size, with 80% going the right way.", "The polarisation, against the remanent one of AlScN, AlBN, AlYN, AlGdN, GaScN and ZnMgO films: 7% off on 15 values (mark 10%); the changes are 37% off; 6 of 6 go the right way. This met our marks.", "The steepest slope of a uniform reversal's energy against its polarisation, in stress-free cells, against alloy films' coercive fields: 4.0 times as large on 9 values (mark 50%). This missed our marks. In clamped AlScN it's 6 times. Films switch by nuclei and moving walls.", "That slope's relative changes, against those of coercive fields: the changes are 39% off; 12 of 14 go the right way. This met our marks.", "Barriers have no measured values. Other dopants weren't checked, nor the effects of vacancies.", "VASP's r²SCAN+rVV10 differs by 1% on 6 barriers (of 228 meV per formula unit on average).", "In undoped crystals, on 24 barriers (of 409 meV per formula unit on average), the differences from the RPA are 3% for r²SCAN+rVV10, 4% for r²SCAN, 8% for PBEsol, 4% for LDA and 2% for HSE06.", "The free path is searched twice, the second time harder, and the lower sound one is kept. ", "Our DFT code warns that the Berry phases' mesh is coarse, but 2×2×4 k-points changed 7 polarisations by 0.2% at most.", "Another quasi-random arrangement of the dopants changed 12 uniform barriers by 4% on average, and 19 meV per formula unit at most."], "starting_state": {"r²SCAN+rVV10": {"a_A": 3.162, "c_A": 5.007, "c_over_a": 1.584, "mean_u": 0.3852, "least_and_most_buckling_of_a_column_A": [0.34, 0.64], "volume_per_cation_site_A3": 21.67, "by_element": {"Al": {"coordination": 4.0, "bond_A": 1.894, "bader_charge_e": 2.5}, "Zn": {"coordination": 3.9, "bond_A": 2.035, "bader_charge_e": 1.09}, "Hf": {"coordination": 4.0, "bond_A": 2.037, "bader_charge_e": 2.33}, "N": {"coordination": 3.9, "bond_A": 1.911, "bader_charge_e": -2.37}}, "mean_stress_in_the_plane_GPa": 0.0}, "gap_eV": {"r²SCAN+rVV10": 2.91, "HSE06": 3.74}}, "uniform_reversal": {"by the layered hexagonal structure": {"motion": "Each buckled layer flattens, and buckles the other way.", "barrier_meV_per_formula_unit": {"r²SCAN+rVV10": 358.6, "r²SCAN": 363.1, "PBEsol": 323.3, "LDA": 330.8, "HSE06": 358.6}, "polarisation_uC_per_cm2": {"r²SCAN+rVV10": 125.7, "r²SCAN": 125.5, "PBEsol": 124.5, "LDA": 126.5}, "steepest_slope_as_a_field_there_and_back_MV_per_cm": {"r²SCAN+rVV10": [31.1, 31.1], "r²SCAN": [31.1, 31.1], "PBEsol": [28.2, 28.3], "LDA": [29.4, 29.5]}, "reversed_state's_energy_meV_per_formula_unit": {"r²SCAN+rVV10": 2.0, "r²SCAN": 2.3, "PBEsol": 1.7, "LDA": 1.3}, "r²SCAN+rVV10": {"anions'_mean_travel_against_the_cations_A": 1.144, "effective_charge_of_an_anion_over_that_travel_e": -2.97, "images": {"charge_switched_uC_per_cm2": [0.0, 7.9, 20.0, 38.6, 64.3, 94.5, 125.9, 154.6, 183.5, 210.0, 229.7, 242.8, 251.3], "energy_meV_per_formula_unit": [0.0, 17.7, 65.8, 143.5, 242.2, 326.7, 358.6, 331.6, 255.0, 155.1, 72.9, 20.8, 2.0], "largest_force_left_eV_per_A": 0.04}}, "top": {"r²SCAN+rVV10": {"a_A": 3.162, "c_A": 4.524, "c_over_a": 1.431, "mean_u": 0.4997, "least_and_most_buckling_of_a_column_A": [0.0, 0.03], "volume_per_cation_site_A3": 19.58, "by_element": {"Al": {"coordination": 3.5, "bond_A": 1.832, "bader_charge_e": 2.52}, "Zn": {"coordination": 3.4, "bond_A": 1.938, "bader_charge_e": 1.12}, "Hf": {"coordination": 4.2, "bond_A": 2.007, "bader_charge_e": 2.33}, "N": {"coordination": 3.5, "bond_A": 1.849, "bader_charge_e": -2.39}}, "mean_stress_in_the_plane_GPa": -28.6}, "gap_eV": {"r²SCAN+rVV10": 2.52, "HSE06": 3.26}}}}, "lowest_free_path_found": {"search": "PET-MAD relaxed 10 paths, towards 1 reversed state. The one that was kept, by its r²SCAN+rVV10 top, began as the route by the layered hexagonal structure, taken by single columns. It has 19 high summits in PET-MAD, of which r²SCAN+rVV10 refined 1.", "barrier_meV_per_formula_unit": {"r²SCAN+rVV10": 83.1, "r²SCAN": 80.0, "PBEsol": 80.8, "LDA": 83.9, "HSE06": 80.1}, "r²SCAN+rVV10": {"barrier_eV_per_cell": 3.99, "barrier_over_the_lowest_uniform_one": 0.23, "columns_at_the_top": {"under a fifth of the way": 9, "on their way": 2, "over four fifths of the way": 13}}, "top": {"r²SCAN+rVV10": {"a_A": 3.162, "c_A": 5.057, "c_over_a": 1.6, "mean_u": 0.519, "least_and_most_buckling_of_a_column_A": [-0.65, 0.68], "volume_per_cation_site_A3": 21.89, "by_element": {"Al": {"coordination": 3.9, "bond_A": 1.886, "bader_charge_e": 2.5}, "Zn": {"coordination": 3.7, "bond_A": 2.011, "bader_charge_e": 1.08}, "Hf": {"coordination": 4.1, "bond_A": 2.046, "bader_charge_e": 2.35}, "N": {"coordination": 3.9, "bond_A": 1.904, "bader_charge_e": -2.37}}, "mean_stress_in_the_plane_GPa": -1.8}, "gap_eV": {"r²SCAN+rVV10": 2.81, "HSE06": 3.64}}}, "changes": {"from": "AlN with Zn on 8.33% of the cation sites and Hf on 8.33% of the cation sites, stress-free", "the barrier to uniform reversal by the layered hexagonal structure, in meV per formula unit": {"r²SCAN+rVV10": 172.4, "r²SCAN": 167.0, "PBEsol": 168.6, "LDA": 177.4, "HSE06": 174.9, "methods_agree_on_the_sign": "yes"}, "the barrier on the lowest free path found, in meV per formula unit": {"r²SCAN+rVV10": -0.4, "r²SCAN": -0.4, "PBEsol": 0.1, "LDA": 0.2, "HSE06": 0.5, "methods_agree_on_the_sign": "too close to tell"}, "the polarisation that reverses by the layered hexagonal structure, in μC/cm²": {"r²SCAN+rVV10": 0.2, "r²SCAN": 0.1, "PBEsol": 0.1, "LDA": 0.2, "methods_agree_on_the_sign": "too close to tell"}}, "r²SCAN+rVV10_structure_at_the_top_by_the_layered_hexagonal_structure": {"cell_A": [[9.485, 0.0, 0.0], [0.0, 10.952, 0.0], [0.0, 0.0, 9.049]], "fractional_positions": {"Al": "0.0033 0.9994 0.9696; 0.1668 0.2454 0.9697; 0.0008 0.1627 0.2193; 0.1666 0.4111 0.2073; 0.9950 0.9994 0.4730; 0.1605 0.2462 0.4724; 0.0001 0.1643 0.7230; 0.1621 0.4098 0.7357; 0.0020 0.5027 0.9592; 0.1665 0.7559 0.9484; 0.0039 0.6728 0.2186; 0.1667 0.9249 0.2310; 0.9989 0.5022 0.4851; 0.1631 0.7551 0.4926; 0.9998 0.6673 0.7240; 0.1666 0.9241 0.7120; 0.3308 0.0023 0.9694; 0.4977 0.2472 0.9607; 0.3319 0.1684 0.2281; 0.4980 0.4032 0.2129; 0.5067 0.2436 0.4800; 0.3312 0.1651 0.7131; 0.3350 0.4966 0.9608; 0.4973 0.7531 0.9450; 0.4975 0.9305 0.2219; 0.5006 0.7566 0.4972; 0.5001 0.9252 0.7212; 0.8347 0.2481 0.9580; 0.6647 0.1603 0.2092; 0.6706 0.9993 0.4732; 0.8319 0.2459 0.4850; 0.6679 0.1615 0.7319; 0.8365 0.4148 0.7230; 0.6643 0.4985 0.9497; 0.8364 0.7505 0.9577; 0.8354 0.9219 0.2106; 0.6693 0.4987 0.4940; 0.8362 0.7531 0.4860; 0.6696 0.6694 0.7223; 0.8333 0.9196 0.7319", "Zn": "0.3344 0.0033 0.4714; 0.5037 0.4088 0.7286; 0.3316 0.6679 0.7229; 0.6648 0.9977 0.9706", "Hf": "0.3269 0.6684 0.2161; 0.3352 0.4930 0.4900; 0.8373 0.4133 0.2217; 0.6661 0.6726 0.2216", "N": "0.0002 0.0017 0.2202; 0.1619 0.2485 0.2193; 0.9965 0.1649 0.4743; 0.1514 0.4098 0.4723; 0.9982 0.0012 0.7225; 0.1639 0.2473 0.7228; 0.9992 0.1663 0.9681; 0.1653 0.4146 0.9696; 0.0154 0.5099 0.2187; 0.1556 0.7628 0.2216; 0.9998 0.6658 0.4791; 0.1584 0.9173 0.4741; 0.0003 0.4995 0.7258; 0.1589 0.7570 0.7196; 0.0025 0.6670 0.9634; 0.1659 0.9176 0.9690; 0.3299 0.0054 0.2066; 0.5013 0.2411 0.2196; 0.3318 0.1797 0.4709; 0.5167 0.4085 0.4573; 0.3315 0.0020 0.7344; 0.5010 0.2380 0.7212; 0.3319 0.1696 0.9706; 0.5009 0.4155 0.9824; 0.3330 0.4847 0.2214; 0.4961 0.7683 0.2214; 0.3331 0.6759 0.4625; 0.5063 0.9165 0.4760; 0.3257 0.4930 0.7225; 0.5078 0.7546 0.7209; 0.3317 0.6646 0.9775; 0.4914 0.9135 0.9669; 0.6692 0.9984 0.2353; 0.8332 0.2366 0.2195; 0.6710 0.1652 0.4735; 0.8353 0.4158 0.4732; 0.6704 0.9991 0.7083; 0.8342 0.2506 0.7238; 0.6680 0.1738 0.9676; 0.8350 0.4177 0.9716; 0.6549 0.4941 0.2205; 0.8458 0.7571 0.2204; 0.6672 0.6660 0.4737; 0.8350 0.9142 0.4724; 0.6763 0.5041 0.7234; 0.8341 0.7508 0.7235; 0.6659 0.6666 0.9698; 0.8418 0.9129 0.9701"}}, "run_times": ["one route's r²SCAN+rVV10 relaxations and elastic bands in our DFT code, with starts and steps from PET-MAD (96 atoms): 569 s on 8 vCPUs (AMD EPYC 9755).", "a search for paths with PET-MAD, and its r²SCAN+rVV10 saddles in our DFT code, 2 runs (96 atoms): 1,913 to 6,160 s each on 16 vCPUs (Intel Xeon 6975P-C, Intel Xeon Platinum 8488C).", "r²SCAN+rVV10 single points in our DFT code, with a search for lower electronic states and Bader charges (96 atoms): 435 s on 8 vCPUs (AMD EPYC 9755).", "the phases, bands and saddle relaxed again in r²SCAN, in our DFT code, with steps from PET-MAD (96 atoms): 484 s on 8 vCPUs (AMD EPYC 9755).", "r²SCAN single points in our DFT code, with a search for lower electronic states (96 atoms): 209 s on 8 vCPUs (AMD EPYC 9755).", "the phases, bands and saddle relaxed again in PBEsol, in our DFT code, with steps from PET-MAD (96 atoms): 371 s on 8 vCPUs (AMD EPYC 9755).", "PBEsol single points in our DFT code, with a search for lower electronic states (96 atoms): 74 s on 8 vCPUs (AMD EPYC 9755).", "the phases, bands and saddle relaxed again in LDA, in our DFT code, with steps from PET-MAD (96 atoms): 353 s on 8 vCPUs (AMD EPYC 9755).", "LDA single points in our DFT code, with a search for lower electronic states (96 atoms): 41 s on 8 vCPUs (AMD EPYC 9755).", "HSE06 single points in our DFT code, with a search for lower electronic states (96 atoms): 26 s on one H100.", "r²SCAN+rVV10 single points in our DFT code, with a search for lower electronic states and Berry phases (96 atoms): 479 s on 8 vCPUs (AMD EPYC 9755).", "r²SCAN single points in our DFT code, with a search for lower electronic states and Berry phases (96 atoms): 481 s on 8 vCPUs (AMD EPYC 9755).", "PBEsol single points in our DFT code, with a search for lower electronic states and Berry phases (96 atoms): 117 s on 8 vCPUs (AMD EPYC 9755).", "LDA single points in our DFT code, with a search for lower electronic states and Berry phases (96 atoms): 93 s on 8 vCPUs (AMD EPYC 9755)."]}